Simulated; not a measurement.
{"formula": "LaAgIn", "space_group": "P-62m", "property": "relaxed structure and formation energy", "method": {"name": "r²SCAN", "program": "dft", "known_error": "On alloys and other crystals with few anions or none in our tests, it missed measured formation enthalpies by 0.05 eV per atom and volumes by 1.5% on average. Its competing phases and elements may have used any of our builds. Put on one zero, their energies agreed within 0.13 meV per atom in nine of ten, but about one magnetic run in fifty ended in another state."}, "notes": ["A learned potential took the relaxation's first steps, and DFT finished it. No distortion of lower symmetry was looked for, except any that an order of spins or orbitals brings, so the crystal may be unstable against one.", "The hull is built from a list of measured and predicted phases of these elements, in the same method. Most of those were relaxed by a learned potential and then loosely by DFT, which in a few left the potential's cell as it was.", "In our tests the cohesive energies of 22 transition metals missed by 0.4 eV per atom on average, and a compound carries its elements' errors in proportion.", "The states at the Fermi level are averaged over about 0.1 eV.", "A label such as Ag1 counts that element's sites, in the structure's order.", "The formation energy is relative to double hcp La, fcc Ag and tetragonal In."], "values": {"formation_energy_eV_per_atom": -0.52, "energy_above_hull_meV_per_atom": 26, "cohesive_energy_eV_per_atom": 3.59, "band_gap_eV": 0.0, "states_at_fermi_level_per_eV_per_atom": 0.57, "unenhanced_sommerfeld_coefficient_mJ_per_K2_per_mol_of_atoms": 1.33, "density_g_per_cm3": 7.73, "volume_Å3_per_atom": 25.9, "magnetic_order": "none", "dimensions_of_bonding": 3, "is_polar": false, "nearest_neighbours_Å": {"Ag–In": 2.91, "La–Ag": 3.22}, "neighbours": {"La": "5 Ag (4 at 3.22 and 1 at 3.26 Å) and 6 In (2 at 3.45 and 4 at 3.59 Å)", "Ag1": "6 In at 2.91 Å and 3 La at 3.26 Å", "Ag2": "3 In at 3.02 Å and 6 La at 3.22 Å", "In": "4 Ag (2 at 2.91 and 2 at 3.02 Å), 2 In at 3.32 Å and 6 La (2 at 3.45 and 4 at 3.59 Å)"}, "lowest_mixture_of_other_formulas": [{"formula": "La3Ag2In4", "space_group": "C2/m", "share_of_atoms": 0.75, "formation_energy_eV_per_atom": -0.597, "structure_is_from": "Alexandria"}, {"formula": "LaAg2", "space_group": "Imma", "share_of_atoms": 0.25, "formation_energy_eV_per_atom": -0.3, "structure_is_from": "the Materials Project"}], "energy_above_that_mixture_meV_per_atom": 3}, "structure": {"cell": {"a": 7.834, "c": 4.386}, "sites": [["La", "3f", 0.4161, 0, 0], ["Ag", "1a", 0, 0, 0], ["Ag", "2d", "1/3", "2/3", 0.5], ["In", "3g", 0.7556, 0, 0.5]], "relaxed_in": "r²SCAN", "before_relaxation": {"source": "a calculated one from the Open Quantum Materials Database", "space_group": "P-62m", "cell": {"a": 7.91, "c": 4.328}, "sites": [["La", "3f", 0.4137, 0, 0], ["Ag", "1a", 0, 0, 0], ["Ag", "2d", "1/3", "2/3", 0.5], ["In", "3g", 0.751, 0, 0.5]]}}, "notes_on_the_results": {"notes": ["The crystal lies 26 meV per atom above another structure of this formula, one from Alexandria in space group Imm2. That structure has a formation energy of −0.546 eV per atom and 26.4 Å³ per atom, and is listed with 6 atoms in its primitive cell. On its own mesh of k-points, that structure's gap is zero in r²SCAN.", "The relaxed crystal is itself among the listed phases, one built by analogy with a form of LaAuIn.", "No lower state came from starting with parallel or opposed spins. The relaxation ended with a net 0.15 μB in its cell of 9 atoms, which counts as only a trace, so the final run had no spin."]}, "run_times": {"relaxation_and_ground_state": ["The learned potential PET-MAD, first guess at the structure, which DFT may not use (9 atoms): 13 s on 4 vCPUs (AMD EPYC).", "r²SCAN single point, 9 runs (9 atoms): from 15 s (200 k-points, light settings) to 62 s (200 k-points, spin-polarised, light settings) on 4 vCPUs, summing to 4.5 min.", "r²SCAN single point, 4 runs (18 atoms, spin-polarised, light settings): from 23 s to 1.8 min (both of those: 100 k-points) on 16 vCPUs (AMD EPYC), summing to 4.6 min.", "r²SCAN relaxation, 2 runs (9 atoms, 225 k-points, spin-polarised, 5 steps): 37 to 44 s each on 16 vCPUs (AMD EPYC).", "r²SCAN single point with band energies (9 atoms, 225 k-points, bands at 116 k-points): 16 s on 16 vCPUs (AMD EPYC).", "Together these used 2.0 vCPU-hours."]}}